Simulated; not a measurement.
{"formula": "C8H10Mn3N8O10", "space_group": "P2_1/c", "property": "refractive index and optical absorption", "method": {"name": "r²SCAN+rVV10 by independent particles, moved to HSE06's gap, without excitons, local fields, phonons or spin–orbit coupling", "program": "dft", "known_error": "We have no test on magnets, and in our tests on 54 other crystals with direct gaps over 1.2 eV, it missed the refractive index measured below the gap by 3% on average."}, "notes": ["The onsets share the error of HSE06's gap. In our tests on eight chalcogenides of divalent manganese, HSE06 missed the measured gap by 0.3 eV on average, and was about 1 eV too narrow in the one oxide.", "Coordinates of k are in the reciprocal axes of the conventional cell.", "The remaining notes are on the crystal's structure and ground state.", "Without a U, the gap in r²SCAN+rVV10 of a compound with moments on an open d shell can be several times too narrow.", "r²SCAN+rVV10 can choose the wrong magnetic order, or give one to a crystal that really has none."], "caution": "Some of these results are doubtful; see the notes after them.", "structure": {"cell": {"a": 11.999, "b": 9.378, "c": 6.931, "beta": 97.44}, "sites": [["Mn", "2a", 0, 0, 0], ["Mn", "4e", 0.3829, 0.0068, 0.6257], ["C", "4e", 0.222, 0.0472, 0.2427], ["C", "4e", 0.2313, 0.6027, 0.6786], ["C", "4e", 0.3083, 0.7138, 0.7194], ["C", "4e", 0.4214, 0.7292, 0.8272], ["O", "4e", 0.1384, 0.1172, 0.1679], ["O", "4e", 0.2956, 0.0975, 0.3737], ["O", "4e", 0.3548, 0.1286, 0.8725], ["O", "4e", 0.4679, 0.6214, 0.9143], ["O", "4e", 0.4671, 0.6494, 0.3302], ["N", "4e", 0.0573, 0.0773, 0.7249], ["N", "4e", 0.1407, 0.6601, 0.5705], ["N", "4e", 0.1582, 0.7021, 0.0475], ["N", "4e", 0.2593, 0.6679, 0.1361], ["H", "4e", -0.0102, 0.1062, 0.6275], ["H", "4e", 0.1004, 0.0019, 0.6597], ["H", "4e", 0.1065, 0.1662, 0.7432], ["H", "4e", 0.3254, 0.2272, 0.8648], ["H", "4e", 0.4157, 0.1299, 0.9821]], "relaxed_in": "r²SCAN+rVV10", "starting_structure": "a measured one from the Crystallography Open Database"}, "values": {"refractive_index_at_long_wavelengths": 1.73, "electronic_permittivity": 3.0, "refractive_index_at_589_nm": 1.77, "refractive_index_at_589_nm_by_polarisation": {"at 27° from c": 1.56, "along b": 1.84, "at 34° from a": 1.9}, "birefringence_at_long_wavelengths": 0.305, "birefringence_at_589_nm": 0.335, "abbe_number": 24, "onset_of_direct_absorption_at_1_per_μm_eV": 3.0, "onset_above_band_gap_eV": 0.05, "onset_of_direct_absorption_at_10_per_μm_eV": 3.9, "direct_absorption_at_589_nm_per_μm": 0, "efficiency_of_an_ideal_solar_cell_0.5_μm_thick_by_direct_absorption_percent": 2.4}, "ground_state": {"method": "r²SCAN+rVV10", "program": "dft", "energy_above_hull_meV_per_atom": 143, "magnetic_order": "antiferromagnetic", "kind_of_order_is_decided_in_this_method": false}, "notes_on_the_results": {"notes": ["Every transition is moved up by 1.65 eV, which makes the least direct gap 2.95 eV, as in HSE06. That is also its band gap.", "The transition across r²SCAN+rVV10's least direct gap, at the zone-boundary point k = (0.5, 0, 0), is forbidden or nearly so: its Kane energy 2|p|²/m is under 0.01 eV. No transition at that point up to 3.0 eV higher has a mean Kane energy of 1 eV.", "Some polarisation reaches 1 per μm at 2.98 eV, but from 3.13 to 3.42 eV none does, and only at 3.93 eV do they all. The first polarisation lies at 10° from a and the last at 10° from c, 62° apart. In between, the strongest absorption falls back to 0.00 per μm, at 3.30 eV.", "Up to 10 eV, the mean ε₂, smoothed by 0.1 eV, has peaks of 1.1 at 4.0 eV, 2.4 at 6.2 eV, 2.6 at 6.9 eV and 2.0 at 9.7 eV.", "Sunlight (AM1.5G) offers 2.1 mA/cm² above the band gap of 2.95 eV, of which a film 500 nm thick on a mirror, with no reflection at its front, absorbs 1.0. With only the radiative loss of a perfect absorber with that gap, a film's efficiency would be 2.4%. That is as uncertain as the absorption near the edge.", "The shift exceeds the gap that it corrects, so the strength of the absorption near the edge is uncertain. Where that absorption is strong, the index is uncertain too, even at long wavelengths. In a magnet one shift for all transitions is crude, and those within an ion's own shell, which colour many such crystals, are missing.", "A weaker band lies below the main absorption, and the onset at 1 per μm may be either's.", "The remaining notes are on the crystal's structure and ground state.", "Its volume ends 8% smaller than in the measured structure from which it began.", "The magnetic order is undecided, since the lowest states are too close to rank with confidence.", "The gap depends on the order: in r²SCAN+rVV10 and on the same k-points, another state, with a net moment of 5.0 μB per formula unit, has a gap that is 0.06 eV narrower."]}, "run_times": {"this_property": ["HSE06 single point with band energies (78 atoms, 12 k-points, bands at 6 k-points, spin-polarised): 84 s on 32 vCPUs (AMD EPYC).", "r²SCAN+rVV10 single point with independent-particle optics (78 atoms, 60 k-points, 30-point k-mesh for the optics, 404 bands, k·p interpolation between the k-points, spin-polarised): 3.3 min on 16 vCPUs (AMD EPYC).", "r²SCAN+rVV10 single point with independent-particle optics (78 atoms, 60 k-points, 1 k-point for the optics, 123 empty bands, spin-polarised): 4.2 min on 16 vCPUs (AMD EPYC).", "Together these used 2.7 vCPU-hours."]}}